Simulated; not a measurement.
{"step": "Ti(CH3)F3* → TiF3* + CH3*", "face": "γ-TiAl(110)", "about": "Part of a network of reactions for the thermal atomic layer deposition of TiAl on itself. The slab was cut from the crystal at rev-vdW-DF2's lattice (a = 2.808, c = 4.064 Å), and is 8.4 Å thick, with its lowest 57% of atoms held and Al outermost. Its indices are those of the usual four-atom cell, whose a is √2 times that one. In rev-vdW-DF2 it had the lowest surface energy, by only 1 to 3%, of 8 endings of 5 low-index faces that aren't polar, each in its smallest cell, at chemical potentials midway between those of the film's equilibria with its two neighbouring solids. In rev-vdW-DF2's tests of this slab with Cl, CO and an adatom, a finer k-mesh than the energies' moved an energy of adsorption by up to 0.02 eV (1.3%), a wider cell (where the site was the same) by 0.02 eV (1.4%), and more held layers by 0.09 eV (6.0%), where the percentages are of those energies' mean size. The film is taken to be this form of the crystal, though it may grow in another, or be amorphous. The clean slab has no moment in rev-vdW-DF2, but r²SCAN+rVV10 has a magnetic state that is 5 meV an atom lower, which isn't used.", "method": "Plane-wave PAW DFT in our DFT code. rev-vdW-DF2 made the structures and vibrations, from starts that learned potentials proposed, and r²SCAN+rVV10, optB88-vdW and RPBE are single points on those structures. optB88-vdW is close kin to rev-vdW-DF2, so their agreement shows little, and RPBE has no dispersion, so it binds large fragments too weakly. A star marks what is adsorbed. Each fragment is alone in its cell on a clean face, where a film that grows is crowded and rough. Energies are electronic, with no zero-point energy unless they say so. The slab is Al48Ti36, with its lowest 48 atoms held, in a cell of 1.37 nm² by 25 Å, with a dipole correction. Its k-mesh is 2×2 shifted for structures and 3×3 for energies, which are extrapolated from a Gaussian smearing of 0.2 eV. Each energy had a search for lower electronic states. rev-vdW-DF2's also tested for a magnet, and the other methods have spin only where it found one. Wavenumbers are with the slab held still, so by the reduced mass the stretch of a bond to one of its atoms is too low, by up to about half where that atom is much the lighter. Reactants and products are each at their lowest found, and apart, from runs that aren't among those timed here. Atoms count as bonded within 1.22 times the sum of their covalent radii plus 0.1 Å, and hollows of different stacking aren't told apart.", "search": "The learned potential PET-MAD began 18 scans and 40 guesses with the bonds half made, and refined the lowest, which it also tried at 24 other places. Another learned potential climbed from 32 copies of the lowest tops. DFT tried 3 of the lowest paths, and a lower one may exist. Moves between sites and conformers are taken to be faster than the step. One calculator jumped between all these structures, which is the likely cause of any warning on its trajectory's energy.", "known_errors": ["Against 15 barriers of small molecules on Ru, Rh, Ir and NiAl, derived from measurements (three are those of functionals that match molecular beams, one of them RPBE), the mean absolute error was 0.41 eV (46% of the mean size) in rev-vdW-DF2, 0.50 (55%) in r²SCAN+rVV10, 0.35 (39%) in optB88-vdW and 0.16 (18%) in RPBE. On average rev-vdW-DF2 put the 7 from the gas 0.56 eV (77%) too low, the 5 splittings on the surface 0.29 eV (31%) too low and the 3 recombinations 0.28 eV (22%) too high. In rev-vdW-DF2, 29 differences between them of over 0.2 eV (0.87 on average) were 58% off, and 86% had the right sign. So rev-vdW-DF2 missed our pass mark (0.2 eV and 25%, with differences under 50% off and 85% right in sign). RPBE met it. Trends between faces are barely tested. No measured case had a halogen, a precursor or a large ligand, or was on Mo or a silicide.", "In all 26 whole reactions that were checked against tabulated enthalpies (of metal halides, carbonyls and RuO₄), all four methods put the way from the gaseous precursor to the film too far uphill, by a mean 1.6 to 1.9 eV a molecule (47% to 57% of the mean size). Their spread doesn't show this error, and how it's shared among the steps is unknown.", "A random 162 steps were searched again on PET-MAD alone, about three times as hard and from another seed. In rev-vdW-DF2 its top was over 0.1 eV lower (about 14% of a typical barrier) in 24, and that much higher in 11. Only 10 of the lower ones were converged saddles that lead to the products, and those were at most 0.5 eV lower.", "As a test of the program alone, VASP made r²SCAN+rVV10 single points on the same structures for 1099 steps of smaller fragments without spin. Its barriers differed from our DFT code's by a mean 0.004 eV (0.6% of their mean size), and by at most 0.03."], "outcome": "The top is a saddle that was converged on DFT's forces, with a negative curvature along its mode. DFT relaxations from its two sides gave the structures before and after it. Those could stop at 0.05 eV/Å, so either may be a shelf and no true minimum.", "top_above_the_reactants_eV": {"rev-vdW-DF2": 0.98, "r²SCAN+rVV10": 1.1, "optB88-vdW": 1.01, "RPBE": 0.96, "range": "0.14 eV, 14% of their mean size (0.12 eV without RPBE)"}, "reaction_energy_eV": {"rev-vdW-DF2": 0.68, "r²SCAN+rVV10": 0.84, "optB88-vdW": 0.65, "RPBE": 0.46, "range": "0.38 eV, 58% of their mean size (0.19 eV without RPBE)", "signs": "agree"}, "rates": {"about": "By transition-state theory, at kT/h over the highest in free energy of the top and the two sides, with no tunnelling, diffusion or count of equivalent paths. Where two fragments meet, a constant is per site, and is to be multiplied by both coverages. The adsorbate's atoms vibrate harmonically on a rigid slab, with imaginary modes and those under 50 cm⁻¹ raised to that, which understates the entropy of what is loosely bound.", "°C": [200, 300, 400], "forward": {"rev-vdW-DF2_zero_point_change_to_the_top_eV": -0.05, "rev-vdW-DF2_prefactor_over_the_top_at_300_°C_per_s": "2.8e+13", "log10_rate_constant_per_s": {"rev-vdW-DF2": [3.5, 5.3, 6.5], "r²SCAN+rVV10": [2.3, 4.3, 5.7], "optB88-vdW": [3.1, 5.0, 6.3], "RPBE": [3.7, 5.5, 6.7], "range": [1.4, 1.2, 1.0], "range_without_RPBE": [1.2, 1.0, 0.8]}}, "backward": {"rev-vdW-DF2_zero_point_change_to_the_top_eV": -0.03, "rev-vdW-DF2_prefactor_over_the_top_at_300_°C_per_s": "1.3e+12", "log10_rate_constant_per_s": {"rev-vdW-DF2": [9.2, 9.7, 10.1], "r²SCAN+rVV10": [9.7, 10.2, 10.5], "optB88-vdW": [8.6, 9.2, 9.7], "RPBE": [7.1, 8.0, 8.7], "range": [2.6, 2.2, 1.8], "range_without_RPBE": [1.1, 1.0, 0.8]}}}, "in_rev-vdW-DF2": {"apart": {"Ti(CH3)F3*": "Ti to 4 Al and 1 Ti; C to 1 Al; F to 1 Al (×3)", "TiF3*": "Ti to 4 Al and 1 Ti; F to 1 Al (×3)", "CH3*": "C to 1 Al"}, "along_the_path": {"before": {"eV_against_the_top_on_the_structures_mesh": -0.94, "parting_Ti1–C2_Å": 2.31, "bonded": "Ti to 4 Al and 1 Ti; C to 1 Al; F to 1 Al (×3)"}, "top": {"eV_against_the_top_on_the_structures_mesh": 0.0, "parting_Ti1–C2_Å": 3.64, "bonded": "Ti to 4 Al and 1 Ti; C to 2 Al; F to 1 Al (×3)"}, "after": {"eV_against_the_top_on_the_structures_mesh": -0.34, "parting_Ti1–C2_Å": 4.88, "bonded": "Ti to 4 Al and 1 Ti; C to 1 Al; F to 1 Al (×3)"}}, "at_the_top": {"bonds_to_the_slab_Å": {"Ti1–Ti(s)": [2.58], "Ti1–Al(s)": [2.75, 2.82, 2.84, 3.08], "C2–Al(s)": [2.21, 2.25], "F6–Al(s)": [1.88], "F7–Al(s)": [1.92], "F8–Al(s)": [1.92]}, "own_bonds_Å": {"C2–H3": 1.1, "C2–H4": 1.11, "C2–H5": 1.11, "Ti1–F6": 1.98, "Ti1–F7": 1.97, "Ti1–F8": 1.98}, "bader_charge_e": -2.25, "bader_charges_e": {"Ti1": 1.12, "C2": -0.89, "H3": 0.02, "H4": 0.02, "H5": 0.03, "F6": -0.84, "F7": -0.86, "F8": -0.85}, "work_function_eV": {"clean": 4.29, "with_it": 4.18}, "d_band_centre_of_the_bonded_atoms_when_clean_eV": 1.13, "largest_move_of_a_slab_atom_Å": 0.19, "wavenumbers_cm-1": "49i 101 108 117 128 140 159 185 208 265 266 309 327 406 430 434 487 605 1160 1365 1380 2860 2898 3004", "structure_Å": "Ti1 0.00 0.00 1.35; C2 2.10 2.95 1.74; H3 1.09 2.97 2.17; H4 2.67 2.10 2.16; H5 2.67 3.80 2.16; F6 -1.45 -1.24 1.87; F7 1.65 -0.92 1.93; F8 -1.25 1.43 1.88; Ti(s) 0.08 0.14 -1.22; Al(s) 2.22 1.60 -0.06; Al(s) -1.97 1.59 0.11; Al(s) 2.26 -1.22 0.13; Al(s) -2.03 -1.34 0.09; Al(s) 2.17 4.30 -0.01"}}, "doubts": ["Some of these results are doubtful; see the notes after them."], "notes_on_the_results": {"doubts": ["TiF3* has a moment, but r²SCAN+rVV10 would make the whole slab a magnet. So that method ran without spin, and its energy includes rev-vdW-DF2's change with spin, of -0.01 eV.", "TiF3* has a moment in RPBE that differs from rev-vdW-DF2's by over 2 μB, so that energy may include the slab's own magnetism."]}, "run_times": ["a search for a fragment's poses with the learned potential PET-MAD (92 atoms): 835 s on 16 vCPUs (AMD EPYC).", "a search for a step's saddles with the learned potential PET-MAD (92 atoms): 1,448 s on 16 vCPUs (AMD EPYC).", "rev-vdW-DF2 search for a saddle and its ends in our DFT code, with the learned potential PET-MAD choosing the steps, 2 runs (92 atoms): 1,235 to 2,272 s each on 16 vCPUs (AMD EPYC, Intel Xeon).", "rev-vdW-DF2 relaxation of a slab in our DFT code (84 atoms): 24 s on 16 vCPUs (AMD EPYC).", "rev-vdW-DF2 single point on a slab in our DFT code, with a search for lower electronic states, 3 runs (84 to 92 atoms): 22 to 390 s each on 16 vCPUs (AMD EPYC, Intel Xeon).", "r²SCAN+rVV10 single point on a slab in our DFT code, with a search for lower electronic states, 2 runs (84 to 92 atoms): 85 to 184 s each on 16 vCPUs (AMD EPYC).", "optB88-vdW single point on a slab in our DFT code, with a search for lower electronic states, 2 runs (84 to 92 atoms): 35 to 114 s each on 16 vCPUs (AMD EPYC, Intel Xeon).", "RPBE single point on a slab in our DFT code, with a search for lower electronic states, 2 runs (84 to 92 atoms): 26 to 59 s each on 16 vCPUs (AMD EPYC).", "searches for saddles and their ends with a learned potential, and not DFT (92 atoms): 23 s on one shared H100.", "rev-vdW-DF2 force constants of an adsorbate by finite differences in our DFT code, 2 runs (92 atoms): 275 to 525 s each on 16 vCPUs (AMD EPYC, Intel Xeon)."]}